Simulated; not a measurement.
{"formula": "ScZrCo2", "space_group": "Fm-3m", "property": "magnetic ground state among collinear orders", "method": {"name": "r²SCAN", "program": "dft", "known_error": "On metals of V to Ni other than oxides and halides in our tests, it told rightly whether a magnet has a net moment or is an antiferromagnet in 82 of 96, made strong magnets' net moments 14% too large on average, and gave moments to 13 of 22 that have no magnetic order. Its competing phases and elements may have used one too. Put on one zero, their energies agreed within 0.13 meV per atom in nine of ten, but about one magnetic run in fifty ended in another state."}, "notes": ["The moments are spins alone, and a site's is that within a sphere whose radius is about 0.4 of its atom's shortest bond.", "The polarisation is averaged over about 0.1 eV.", "Moments that are too large can reverse the polarisation's sign, as they do in iron.", "In our tests r²SCAN made most magnetic metals' net moments too large, a few by over half. A weak moment can be several times too large, and even a large one may not be real."], "caution": "Some of these results are doubtful; see the notes after them.", "values": {"magnetic_order": "ferromagnetic", "kind_of_order_is_decided_in_this_method": true, "net_moment_μB_per_formula_unit": 1.2, "magnetisation_T": 0.22, "site_moments_μB": {"Sc": -0.3, "Zr": -0.32, "Co": 1.3}, "spin_polarisation_at_fermi_level_percent": 50, "list_of_orders": [{"order": "parallel spins", "energy_meV_per_magnetic_atom": 0}, {"order": "spins opposed in 1/6 of the Co–Co pairs at 3.17 Å", "energy_meV_per_magnetic_atom": 62}, {"order": "spins opposed in 1/3 of the Co–Co pairs at 3.17 Å", "energy_meV_per_magnetic_atom": 79}, {"order": "spins opposed in 2/3 of the Co–Co pairs at 3.17 Å", "energy_meV_per_magnetic_atom": 156}, {"order": "spins opposed in all of the Co–Co pairs at 3.17 Å", "energy_meV_per_magnetic_atom": 237}]}, "structure": {"cell": {"a": 6.346}, "sites": [["Sc", "4a", 0, 0, 0], ["Zr", "4b", 0.5, 0.5, 0.5], ["Co", "8c", 0.25, 0.25, 0.25]], "relaxed_in": "r²SCAN", "starting_structure": "a calculated one from the Materials Project"}, "ground_state": {"method": "r²SCAN", "program": "dft", "energy_above_hull_meV_per_atom": 0}, "notes_on_the_results": {"notes": ["By their coarse meshes of k-points, the list's energies can be several meV off.", "The opposed moments on Sc and Zr are too small to count in the order's name, and over 0.5 μB they would make it ferrimagnetic.", "This is the lowest state found from nine collinear starts. The list's distances and energies, per Co, are from rougher runs with fewer k-points, on the structure relaxed from parallel spins. With the two compared states relaxed and with the full k-points, the best other state of short period lies 74 meV per Co higher. An order that turns over less often, as with two layers up and two down, lies closer to parallel spins, at +62 meV per Co in the rougher runs, but isn't counted as the best other state. The list leaves out further states, from +178 up."]}}